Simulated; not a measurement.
{"formula": "C4H18Cl3GdN6O8", "space_group": "C2/c", "property": "magnetocrystalline anisotropy and orbital moments", "method": {"name": "r²SCAN with spin–orbit coupling, in the projected form, by second variation, and then self-consistently", "program": "dft", "known_error": "On insulators of Gd and Eu in our tests, the results that passed our checks missed the measured anisotropy by up to 0.4 meV for each such atom. r²SCAN has no unique form for spins that can tilt. On 60 random magnets with small cells, in the DFT code but with older PAW data and coarser k-meshes, the spin–orbit part in its multicollinear form, which we trust less, differed from the projected form's by a median of 21%, and had the other sign for 6."}, "notes": ["These values belong to the calculated collinear order, which may well not be the real one, and another order would have others.", "A half-filled f shell has next to no orbital moment, so its own anisotropy is small. In our tests on gadolinium and on compounds of it and of europium, the results that passed our checks missed the measured anisotropy by up to 0.4 meV for each such atom in insulators, in r²SCAN, and by up to 1.8 in metals, in PBEsol.", "The anisotropy is for 0 K, and includes the dipolar energy. We haven't tested the orbital moments against measurements.", "The remaining notes are on the crystal's structure and ground state.", "In a crystal of molecules, the gap in r²SCAN+rVV10 was typically 35 to 45% narrower than by G₀W₀ in our tests.", "r²SCAN+rVV10 can choose the wrong magnetic order, or give one to a crystal that really has none."], "caution": "Some of these results are doubtful; see the notes after them.", "structure": {"cell": {"a": 7.648, "b": 12.618, "c": 17.46, "beta": 101.63}, "sites": [["Gd", "4e", 0, 0.1142, 0.25], ["C", "8f", 0.0105, 0.0466, 0.9054], ["C", "8f", 0.2049, 0.4942, 0.3391], ["O", "8f", 0.0828, 0.0199, 0.3692], ["O", "8f", 0.1203, 0.2415, 0.1724], ["O", "8f", 0.2435, 0.2017, 0.3353], ["O", "8f", 0.2461, 0.4688, 0.7785], ["N", "8f", 0.0399, 0.4986, 0.3513], ["N", "8f", 0.1043, 0.1115, 0.9585], ["N", "8f", 0.1723, 0.0551, 0.6034], ["H", "8f", 0.0105, 0.4681, 0.401], ["H", "8f", 0.0605, 0.4754, 0.6921], ["H", "8f", 0.047, 0.1754, 0.9792], ["H", "8f", 0.0579, 0.2734, 0.1236], ["H", "8f", 0.1614, 0.263, 0.6854], ["H", "8f", 0.2235, 0.0984, 0.5636], ["H", "8f", 0.2396, 0.11, 0.9669], ["H", "8f", 0.2422, 0.2692, 0.1846], ["H", "8f", 0.2034, 0.3227, 0.6121], ["Cl", "4e", 0, 0.8133, 0.25], ["Cl", "8f", 0.0443, 0.3397, 0.4934]], "relaxed_in": "r²SCAN+rVV10", "starting_structure": "a measured one from the Crystallography Open Database"}, "values": {"anisotropy_constant_MJ_per_m3": 0.016, "anisotropy_energy_meV_per_magnetic_atom": 0.042, "easy_axis": "[1 0 0.24]", "hard_axis": "[−0.86 0 1]", "direction_is_clear_of_the_known_error": false, "spin_magnetisation_T": 0.2, "orbital_moments_μB": {"spins along [1 0 0.24]": {"Gd": 0.014}, "spins along b": {"Gd": 0.013}}}, "ground_state": {"method": "r²SCAN+rVV10", "program": "dft", "energy_above_hull_meV_per_atom": 38, "magnetic_order": "ferromagnetic", "kind_of_order_is_decided_in_this_method": false}, "notes_on_the_results": {"notes": ["Spin–orbit coupling is added to the collinear state by second variation, and then self-consistently. In r²SCAN the spin moments within atomic spheres are Gd 6.88 μB. Without spin–orbit coupling, and on a rough k-mesh, the gap is about 4.8 eV. With the coupling, the narrowest in the self-consistent runs is 4.65 eV.", "The easiest direction comes out as [1 0 0.24]. Spins along b cost 0.042 meV per magnetic atom more, and along [−0.86 0 1], the hardest, 0.076. The barrier between the first two is K = 0.0163 MJ/m³. K is less than semilocal functionals can miss by for half-filled f shells, so which direction is easier isn't settled.", "In meV per magnetic atom, the energy along b less that along [1 0 0.24] is made of +0.044 from spin–orbit coupling in second variation, +0.002 from making it self-consistent and −0.003 from the dipolar fields between the atoms (without a sample's shape). Half the change in each element's spin–orbit energy is Gd +0.045, C +0.000, O +0.002, N −0.001, H +0.000, Cl +0.001. That splits what two elements cause together equally between them, and would add up to the first part if second order were exact.", "Orbital moments are means over a site's atoms, projected on orthogonalised (Löwdin) atomic orbitals, in second variation, and positive where parallel to the atom's spin.", "The anisotropy field 2|K|/M would be 0.208 T and the hardness 0.72, but no field, magnetic hardness or energy product is given as a value, since K's sign isn't settled.", "The dipolar part is summed over the spin density of the run without spin–orbit coupling. It leaves out each atom's field on itself, taking an atom to be all the points that lie nearest to it. With touching spheres as the atoms, it would be −0.004 meV per magnetic atom, in place of −0.003.", "In its projected form, r²SCAN sees the spin density only along the direction that is being tested, so a tilt of the spins away from that direction has no exchange field.", "The finest k-mesh has 96 points, with a smearing of 0.05 eV. The directions are compared by their free energies at that smearing. The PAW data and the cutoff, of 594 eV, are the defaults of the DFT code.", "The remaining notes are on the crystal's structure and ground state.", "The magnetic order is undecided, since the lowest states are too close to rank with confidence. The spins lie 7.4 Å or more apart and hardly couple, so they would be paramagnetic at all but the lowest temperatures."]}, "run_times": {"this_property": ["r²SCAN single point (80 atoms, 12 k-points, spin-polarised): 54 s on 16 vCPUs (Intel Xeon).", "NumPy and SciPy, dipolar sum over the spin density: 2.3 min on 16 vCPUs (Intel Xeon).", "r²SCAN single point with force-theorem magnetic anisotropy, continued from the converged state, 2 runs (80 atoms, 12 k-points, spin-polarised): 2.2 min and 7.5 min (96-point k-mesh for the non-self-consistent bands) on 16 vCPUs (Intel Xeon).", "r²SCAN+SOC single point, 4 runs (80 atoms, 96 k-points, non-collinear): 7.8 to 8.6 min each on 16 vCPUs (Intel Xeon), summing to 33 min.", "Together these used 12 vCPU-hours."]}}